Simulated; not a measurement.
{"series": "Mg on B's site in cubic BN, at each charge, as a scatterer of heat", "what_changes": "the charge", "about": "These values are gathered from the members' own records, and the series may have further members that aren't given here. A pair of members is compared in the methods that have both. The methods disagree on it if two put it in opposite orders, each by more than any stated margin, and it's otherwise too close to tell if one is within that margin. Signs are counted likewise. A percentage is null where the mean size is within the margin. Agreement between methods doesn't show that they're right.", "quantities": [{"quantity": "the thermal resistivity that 1e20 defects per cm³ add at 300 K, in m K/kW", "methods_and_checks": ["Each value is from VASP's force constants in that method, our T-matrix for one defect, and phono3py's Boltzmann equation, with our own sum over the three lowest branches. HSE06 and PBEsol take part of their force constants from r²SCAN, so the three aren't independent. Scattering by free carriers is left out, and for dopants that give them the measured added resistivity is typically four times r²SCAN's. For other impurities r²SCAN's is typically off by a factor of 1.6, either way. Both missed our pass mark of 1.5. Defects nearly always lower the conductivity, so the tally of signs says little here."], "members": [{"member": "a charge of +1", "note": "It's rough in every method, for a reason that its own record gives.", "r²SCAN": 1.71, "HSE06": 1.66, "PBEsol": 1.66}, {"member": "a charge of −1", "r²SCAN": 1.5, "HSE06": 1.4, "PBEsol": 1.45}], "agreement": {"all methods": {"on_each_member's_sign": {"agree": 2, "disagree": 0}, "on_each_pair's_order": {"agree": 1, "disagree": 0}}, "HSE06 against r²SCAN": {"on_each_member's_sign": {"agree": 2, "disagree": 0}, "on_each_pair's_order": {"agree": 1, "disagree": 0}, "mean_difference": -0.075, "mean_absolute_difference_as_percent_of_the_mean_size": 4.7, "mean_absolute_difference_in_changes_between_members_as_percent_of_their_mean_size": 23.8}, "PBEsol against r²SCAN": {"on_each_member's_sign": {"agree": 2, "disagree": 0}, "on_each_pair's_order": {"agree": 1, "disagree": 0}, "mean_difference": -0.05, "mean_absolute_difference_as_percent_of_the_mean_size": 3.1, "mean_absolute_difference_in_changes_between_members_as_percent_of_their_mean_size": 0.0}}}, {"quantity": "the fall in the conductivity, as a mean over directions, at 300 K with 1e20 defects per cm³, in per cent", "methods_and_checks": ["Each value is from VASP's force constants in that method, our T-matrix for one defect, and phono3py's Boltzmann equation, with our own sum over the three lowest branches. HSE06 and PBEsol take part of their force constants from r²SCAN, so the three aren't independent. Scattering by free carriers is left out, and for dopants that give them the measured added resistivity is typically four times r²SCAN's. For other impurities r²SCAN's is typically off by a factor of 1.6, either way. Both missed our pass mark of 1.5. Defects nearly always lower the conductivity, so the tally of signs says little here."], "members": [{"member": "a charge of +1", "note": "It's rough in every method, for a reason that its own record gives.", "r²SCAN": 57.5, "HSE06": 59.3, "PBEsol": 58.3}, {"member": "a charge of −1", "r²SCAN": 54.3, "HSE06": 55.1, "PBEsol": 55.0}], "agreement": {"margin": 1.0, "all methods": {"on_each_member's_sign": {"agree": 2, "disagree": 0}, "on_each_pair's_order": {"agree": 1, "disagree": 0}}, "HSE06 against r²SCAN": {"on_each_member's_sign": {"agree": 2, "disagree": 0}, "on_each_pair's_order": {"agree": 1, "disagree": 0}, "mean_difference": 1.3, "mean_absolute_difference_as_percent_of_the_mean_size": 2.3, "mean_absolute_difference_in_changes_between_members_as_percent_of_their_mean_size": 31.2}, "PBEsol against r²SCAN": {"on_each_member's_sign": {"agree": 2, "disagree": 0}, "on_each_pair's_order": {"agree": 1, "disagree": 0}, "mean_difference": 0.75, "mean_absolute_difference_as_percent_of_the_mean_size": 1.3, "mean_absolute_difference_in_changes_between_members_as_percent_of_their_mean_size": 3.1}}}, {"quantity": "the guest's mean stiffness against being moved alone, as a change in per cent from that of the atom that it replaces", "methods_and_checks": ["Each value is from VASP's force constants in that method, our T-matrix for one defect, and phono3py's Boltzmann equation, with our own sum over the three lowest branches. HSE06 and PBEsol take part of their force constants from r²SCAN, so the three aren't independent. Scattering by free carriers is left out, and for dopants that give them the measured added resistivity is typically four times r²SCAN's. For other impurities r²SCAN's is typically off by a factor of 1.6, either way. Both missed our pass mark of 1.5."], "members": [{"member": "a charge of +1", "note": "It's rough in every method, for a reason that its own record gives.", "r²SCAN": -20.0, "HSE06": -26.0, "PBEsol": -22.0}, {"member": "a charge of −1", "r²SCAN": -8.0, "HSE06": -11.0, "PBEsol": -10.0}], "agreement": {"margin": 2.0, "all methods": {"on_each_member's_sign": {"agree": 2, "disagree": 0}, "on_each_pair's_order": {"agree": 1, "disagree": 0}}, "HSE06 against r²SCAN": {"on_each_member's_sign": {"agree": 2, "disagree": 0}, "on_each_pair's_order": {"agree": 1, "disagree": 0}, "mean_difference": -4.5, "mean_absolute_difference_as_percent_of_the_mean_size": 32.1, "mean_absolute_difference_in_changes_between_members_as_percent_of_their_mean_size": 25.0}, "PBEsol against r²SCAN": {"on_each_member's_sign": {"agree": 2, "disagree": 0}, "on_each_pair's_order": {"agree": 1, "disagree": 0}, "mean_difference": -2.0, "mean_absolute_difference_as_percent_of_the_mean_size": 14.3, "mean_absolute_difference_in_changes_between_members_as_percent_of_their_mean_size": 0.0}}}]}